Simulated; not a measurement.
{"formula": "NaCu2H3S2O10", "space_group": "C2/m", "property": "magnetic ordering temperature, exchange couplings and magnons", "method": {"name": "r²SCAN+U (U = 3 eV on Cu) fit to collinear orders' energies, with a classical Monte Carlo", "program": "The DFT code and UppASD 6.0.2", "known_error": "Our tests had too few crystals with such spins to give its error."}, "notes": ["These values belong to the calculated collinear order, which may well not be the real one, and another order would have others.", "The couplings are from the energies of collinear orders, with the relaxed crystal held. 15 runs were made, in cells of up to 36 atoms. The k-meshes have 30 to 60 points.", "The magnons are from linear spin-wave theory without anisotropy.", "Without a U, this fit gave KCuF₃ five times its measured temperature, so with spins on Cu its temperatures may be far too high.", "The Curie–Weiss temperature is much rougher than an ordering temperature, and can have the wrong sign where couplings compete.", "A coupling's neighbours are the number of such pairs that an atom of its first site has, on average.", "With the same couplings, quantum spins S would have mean-field and Curie–Weiss temperatures (S + 1)/S times as large as these classical ones.", "With a U the couplings and magnons may still be too strong. Classical spins order too low, which can hide that in the temperature.", "The remaining notes are on the crystal's structure and ground state.", "In our tests on ten oxides and oxychlorides of divalent Cu, the gap in r²SCAN with a U missed measured ones by 0.4 eV on average, and was from 1.0 too narrow to 0.4 too wide.", "r²SCAN+U can choose the wrong magnetic order, or give one to a crystal that really has none."], "caution": "Some of these results are doubtful; see the notes after them.", "structure": {"cell": {"a": 8.792, "b": 6.161, "c": 7.52, "beta": 119.1}, "sites": [["Na", "2a", 0, 0, 0], ["Cu", "4f", 0.25, 0.25, 0.5], ["H", "2c", 0, 0, 0.5], ["H", "4i", 0.2065, 0, 0.7234], ["S", "4i", 0.4095, 0, 0.1969], ["O", "4i", 0.1556, 0, 0.5741], ["O", "4i", 0.2858, 0, 0.9803], ["O", "4i", 0.3123, 0, 0.3121], ["O", "8j", 0.0217, 0.3016, 0.2503]], "relaxed_in": "r²SCAN+U (U = 3 eV on Cu)", "starting_structure": "a calculated one from the Materials Project"}, "values": {"neel_temperature_K": null, "mean_field_temperature_K": 2.1, "curie_weiss_temperature_K": 0.43, "model_keeps_the_order": true, "magnon_bandwidth_meV": 1.5, "fastest_magnon_speed_km_per_s": 0.52, "slowest_magnon_speed_km_per_s": 0.05, "mean_spins_with_what_they_induce_μB": {"Cu": 1.0}, "chief_couplings": [{"pair": "Cu–Cu", "distance_Å": 3.08, "neighbours": 2, "spins": "opposed", "J_meV": 0.16}, {"pair": "Cu–Cu", "distance_Å": 4.4, "neighbours": 2, "spins": "opposed", "J_meV": -0.19}, {"pair": "Cu–Cu", "distance_Å": 5.37, "neighbours": 2, "spins": "parallel", "J_meV": 0.13}, {"pair": "Cu–Cu", "distance_Å": 5.37, "neighbours": 2, "spins": "parallel", "J_meV": 0.04}, {"pair": "Cu–Cu", "distance_Å": 6.61, "neighbours": 2, "spins": "opposed", "J_meV": -0.07}]}, "ground_state": {"method": "r²SCAN+U", "program": "dft", "energy_above_hull_meV_per_atom": 0, "magnetic_order": "antiferromagnetic", "kind_of_order_is_decided_in_this_method": false}, "notes_on_the_results": {"notes": ["They are fitted to E = −Σ J e·e over pairs of unit vectors, so a positive J favours parallel spins. There are 7 couplings, out to 7.3 Å, which take in those of longer bonds. Of the couplings, 2 are too small to tell from none, and taken as none. The fit has no separate term for one bond within that reach, at 7.29 Å, so its coupling is either missing or taken in by others. The fit misses the energies by 0.02 meV per spin, where those energies span 0.86 meV per spin.", "All of one atom's couplings add up to: Cu +0.54 meV. In such a sum each counts as positive where it favours this order. In the model, parallel spins lie 0.21 meV per spin above this order, with the structure held.", "In the model this order is stable against every small turn, so no spiral, canting or other order lies lower.", "In a classical Monte Carlo (UppASD) it orders at 0.98 K, against 2.1 K in mean field. In one direction the order has next to no stiffness, so the Monte Carlo's figure depends much on the shape of the sample that was simulated, and isn't given as a value.", "The remaining notes are on the crystal's structure and ground state.", "The magnetic order is undecided, since the lowest states are too close to rank with confidence.", "The gap depends on the order: in r²SCAN+U and on the same k-points, another state, with a net moment of 2.0 μB per formula unit, has a gap that is 0.26 eV narrower."]}, "run_times": {"this_property": ["r²SCAN+U single point, 14 runs (spin-polarised): from 10 s (18 atoms, 60 k-points) to 28 s (36 atoms, 30 k-points) on 16 vCPUs (Intel Xeon), summing to 4.3 min.", "r²SCAN+U single point (18 atoms, 60 k-points, spin-polarised): 22 s on 4 vCPUs (Intel Xeon).", "UppASD, classical Heisenberg Monte Carlo temperature scan with the model's ground state and spin waves (2 spins and 10 couplings per cell, supercells of some thousands of spins): 17 s on 16 vCPUs (Intel Xeon).", "Together these used 74 vCPU-minutes."]}}